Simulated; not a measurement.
{"formula": "Y4RuCu3", "space_group": "P4/mmm", "property": "vacancy", "of": {"defect": "Ru vacancy", "charge": 0}, "method": {"name": "r²SCAN supercell, relaxed in a fixed cell", "program": "dft", "known_error": "In 25 pure metals the vacancy's energy was 0.3 eV from the measured one on average and up to 1.1 eV off; no alloy or metallic compound was checked, and of magnetic compounds only two oxides, whose O vacancies were 0.3 and 0.9 eV too high."}, "notes": ["It is in a supercell of 64 atoms that repeats every 9.7 Å.", "In the compound the chemical potential of Ru is at most its element's, and wherever it is lower, the vacancy costs less by as much."], "structure": {"cell": {"a": 3.439, "c": 13.861}, "sites": [["Y", "2g", 0, 0, 0.1194], ["Y", "2g", 0, 0, 0.3739], ["Ru", "1c", 0.5, 0.5, 0], ["Cu", "1d", 0.5, 0.5, 0.5], ["Cu", "2h", 0.5, 0.5, 0.2495]], "relaxed_in": "r²SCAN", "starting_structure": "a calculated one from the Alexandria database"}, "values": {"formation_energy_with_its_atom_put_in_its_element_eV": 1.15, "the_same_with_no_atom_moved_eV": 1.2, "element_as": "hcp Ru (space group P6_3/mmc)", "change_of_net_moment_muB": 0.0}, "ground_state": {"method": "r²SCAN", "program": "dft", "energy_above_hull_meV_per_atom": 13, "magnetic_order": "none"}, "notes_on_the_results": {"notes": ["Relaxing moves the nearest atoms: 8 Y by 0.01 Å outwards; 4 Ru by 0.01 Å outwards; 2 Cu by 0.05 Å outwards.", "A learned potential (PET-OMat) gave DFT its first guess, and found no other low minimum by pushing the atoms around this vacancy."]}, "run_times": {"this_property": ["The learned potential PET-OMat, relaxations of a supercell with a vacancy (63 atoms, 1 defect position): 33 s on 16 vCPUs (AMD EPYC).", "r²SCAN relaxation in a fixed cell, 2 runs (18 k-points, 4 steps): 19 s (63 atoms) and 24 s (64 atoms) on 16 vCPUs (AMD EPYC).", "r²SCAN single point, 4 runs (63 atoms): from 13 s (18 k-points) to 2.3 min (108 k-points) on 16 vCPUs, summing to 4.2 min.", "r²SCAN single point, 2 runs (8 atoms): 10 s (144 k-points) and 23 s (864 k-points) on 4 vCPUs (Intel Xeon).", "Together these used 89 vCPU-minutes.", "Its runs, timed or not, include those on the perfect crystal, but not any shared ones behind its element's energy."]}}